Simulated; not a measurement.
{"formula": "Sc4SeS2", "space_group": "R-3m", "property": "Raman spectrum", "method": {"name": "harmonic modes at Γ, from force constants by perturbation theory in r²SCAN", "program": "The DFT code, with our own scripts for the modes and their symmetries", "known_error": "In our tests on 8 metals, half of 23 measured Raman lines were met within 2.1%, but three were 13 to 15% off."}, "notes": ["Only a few kinds of bond are examined in naming a mode's motion, so it may also stretch others.", "The lines' areas aren't calculated.", "The k-points can move a metal's low modes far: in our tests a denser mesh raised one by half in one metal, and made a large imaginary one real in another."], "caution": "Some of these results are doubtful; see the notes after them.", "structure": {"cell": {"a": 3.664, "c": 35.756}, "sites": [["Sc", "6c", 0, 0, 0.1302], ["Sc", "6c", 0, 0, 0.2841], ["Se", "3a", 0, 0, 0], ["S", "6c", 0, 0, 0.4223]], "relaxed_in": "r²SCAN", "starting_structure": "a calculated one from the Alexandria database"}, "values": {"lines_allowed_by_symmetry": 6, "strongest_line_cm-1": null, "strongest_line_percent_of_area": null, "strongest_line_efficiency_1e-9_per_cm_per_sr": null, "total_efficiency_1e-9_per_cm_per_sr": null, "lines": [{"frequency_cm-1": 88, "symmetry": "Eg", "kinetic_energy_and_motion": "Sc 71%, S 29%"}, {"frequency_cm-1": 159, "symmetry": "A1g", "kinetic_energy_and_motion": "Sc 70%, S 30%"}, {"frequency_cm-1": 186, "symmetry": "Eg", "kinetic_energy_and_motion": "Sc 99%"}, {"frequency_cm-1": 218, "symmetry": "A1g", "kinetic_energy_and_motion": "Sc 99%"}, {"frequency_cm-1": 325, "symmetry": "A1g", "kinetic_energy_and_motion": "S 69%, Sc 31%; stretches Sc–S"}, {"frequency_cm-1": 340, "symmetry": "Eg", "kinetic_energy_and_motion": "S 70%, Sc 30%; stretches Sc–S"}], "optical_modes_by_where_symmetry_allows_them": {"Raman": "3A1g + 3Eg", "infrared": "3A2u + 3Eu"}}, "ground_state": {"method": "r²SCAN", "program": "dft", "energy_above_hull_meV_per_atom": 33, "magnetic_order": "none"}, "notes_on_the_results": {"notes": ["In r²SCAN the crystal has no gap, so any laser would be in resonance.", "A separate calculation of its harmonic spectrum, by frozen waves, found no imaginary mode at its own wavevectors."]}, "run_times": {"this_property": ["r²SCAN DFPT Γ-point phonons with their ground state (7 atoms, 784 k-points): 20 min on 16 vCPUs (Intel Xeon)."]}}